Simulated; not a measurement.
{"formula": "MnHf3Te8", "space_group": "R-3m", "property": "magnetic ground state among collinear orders", "method": {"name": "r²SCAN+rVV10", "program": "dft", "known_error": "On metals of V to Ni other than oxides and halides in our tests, it told rightly whether a magnet has a net moment or is an antiferromagnet in 82 of 96, made strong magnets' net moments 14% too large on average, and gave moments to 13 of 22 that have no magnetic order. Its competing phases and elements may have used any of our builds. Put on one zero, their energies agreed within 0.13 meV per atom in nine of ten, but about one magnetic run in fifty ended in another state."}, "notes": ["The moments are spins alone, and a site's is that within a sphere whose radius is about 0.4 of its atom's shortest bond.", "A label such as Te2 counts that element's sites, in the structure's order.", "The values with spin–orbit coupling rest on a further run, with no atom moved and the spins started along c. All the others leave it out.", "The polarisation is averaged over about 0.1 eV.", "Moments that are too large can reverse the polarisation's sign, as they do in iron.", "In our tests, without rVV10, r²SCAN made most magnetic metals' net moments too large, a few by over half. A weak moment can be several times too large, and even a large one may not be real."], "caution": "Some of these results are doubtful; see the notes after them.", "values": {"magnetic_order": "ferromagnetic", "kind_of_order_is_decided_in_this_method": true, "net_moment_μB_per_formula_unit": 3.44, "magnetisation_T": 0.11, "site_moments_μB": {"Mn": 3.87, "Te2": -0.07}, "spin_polarisation_at_fermi_level_percent": 55, "with_spin_orbit": {"sizes_of_spin_moments_μB": {"Mn": 3.9}, "net_spin_moment_μB_per_formula_unit": 3.51}, "without_it_on_the_same_k_points": {"sizes_of_spin_moments_μB": {"Mn": 3.87}, "net_spin_moment_μB_per_formula_unit": 3.35}, "list_of_orders": [{"order": "parallel spins", "energy_meV_per_magnetic_atom": 0}, {"order": "spins opposed in none of the Mn–Mn pairs at 7.85 Å and half at 8.25 Å", "energy_meV_per_magnetic_atom": 9.7}, {"order": "spins opposed in none of the Mn–Mn pairs at 7.85 Å and all at 8.25 Å", "energy_meV_per_magnetic_atom": 15.9}, {"order": "spins opposed in 2/3 of the Mn–Mn pairs at 7.85 Å and none at 8.25 Å", "energy_meV_per_magnetic_atom": 51}]}, "structure": {"cell": {"a": 7.857, "c": 20.676}, "sites": [["Mn", "3a", 0, 0, 0], ["Hf", "9e", 0.5, 0, 0], ["Te", "6c", 0, 0, 0.2481], ["Te", "18h", 0.1627, 0.8373, 0.0833]], "relaxed_in": "r²SCAN+rVV10", "starting_structure": "a calculated one from the Alexandria database"}, "ground_state": {"method": "r²SCAN+rVV10", "program": "dft", "energy_above_hull_meV_per_atom": 39}, "notes_on_the_results": {"notes": ["By their coarse meshes of k-points, the list's energies can be several meV off.", "The crystal's relaxation began in space group C2/m with 12 atoms in the primitive cell, and ended within 0.03 Å of the higher symmetry of space group R-3m.", "This is the lowest state found from ten collinear starts. The list's distances and energies, per Mn, are from rougher runs with fewer k-points, on the structure relaxed from parallel spins. With the two compared states relaxed and with the full k-points, the best other state of short period (spins opposed in none of the pairs at 7.85 Å and all at 8.25 Å) lies 22 meV per Mn higher. An order that turns over less often, as with two layers up and two down, or unevenly, as with one spin in four, lies closer to parallel spins, at +11.7 meV per Mn with the full k-points, but isn't counted as the best other state. The list leaves out further states, from +67 up."]}}